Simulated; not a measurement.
{"property": "hyperfine couplings of a paramagnetic defect, as ESR and ENDOR would see them", "host": "bulk hexagonal BN", "formula": "BN", "defect": "B on a site of N next to C on a site of N", "symbol": "B_N–C_N", "charge": 0, "spin_S": "1/2", "method": "Every coupling is calculated by DFT, and not measured, in the plane-wave PAW program VASP 6.6.1 (a patched build), with the tensors as in Szász, Hornos, Marsman and Gali (Phys. Rev. B 88, 075202). Each is under its method's name: the screened hybrid HSE06; DD-PBE0, an unscreened hybrid with a share of 1/ε∞ = 0.262 of exact exchange (with ε∞ from r²SCAN in our DFT code); the meta-GGA r²SCAN; or the GGA PBEsol. With less exact exchange a trapped carrier tends to spread further. The cell has 168 sites, on the measured lattice (Wyckoff, Crystal Structures, volume 1, 1963), with the Γ point alone, a cutoff of 400 eV and the PAW files B, C and N. The starting structure and the spin came from an earlier search over sites, shapes and spins, in r²SCAN and HSE06 in our DFT code. HSE06 relaxed it at that spin, aiming at forces under 0.05 eV/Å. Each method was then made self-consistent at that one structure and spin, from HSE06's orbitals. The contact term includes VASP's perturbative term for the core's polarisation at B, C and N, which VASP finds with a GGA's potential in every method. The calculation is scalar-relativistic, with no spin–orbit coupling, and so has no g shift and no orbital term. It has no vibrations either. Nuclear spins, moments and abundances are from EasySpin's table, after Stone (IAEA INDC(NDS)-0658 and 0650).", "lab_check": "For nuclei other than transition-metal guests' own, the method passed its check against 73 measured couplings of 45 centres: HSE06's median error in a coupling's size was 7%, with 65 within 30%. DD-PBE0's was 7%, r²SCAN's 10% and PBEsol's 19%. HSE06's median error in 16 measured quadrupole couplings' sizes was 8%, and 58 of 71 centres had the point group of their source's model. Signs weren't checked, and many of the measured values were read from abstracts or from others' tables. Another 8 measured centres have no finished calculation.", "known_error": "In tests in HSE06 on a few centres, the largest coupling of the atom with the most spin changed by up to 7% in a cell twice as large (5 centres, in SiC, AlN, Si₃N₄ and HfO₂), by up to 3% with a higher cutoff and finer grids (9 centres), and by under 1% when relaxed further (10). In the first two of those tests, weaker couplings changed by up to 11% and 6%. All of those were at the Γ point. For five more centres in smaller cells of InGaZnO₄, In₂O₃ and ZnO, three of them at a mean-value point, the higher cutoff and finer grids changed none by over 4%. In narrower gaps the spin reaches further, and the errors are larger: for Se⁺ in Si, in PBEsol, 512 sites on a mesh changed the nearest Si's coupling by about 20%, and a weaker one by over a factor of two. Each PAW file was tested on a few small radicals or free ions, against all-electron X2C in PySCF in the same functional, with the coupling's operator by our own code. Each isotope below has VASP's error in a for the worst test with s-like spin, and for the worst with pure p or d spin, whose a comes from polarisation alone, where there was such a test. Those errors are percentages of the all-electron HSE06 value, and a positive one lies on the side away from zero. With p or d spin, much of r²SCAN's and PBEsol's difference from HSE06 in a is this error in the core's treatment, so b and the atoms' spins compare the functionals more fairly. The field gradients weren't tested in that way. Quadrupole couplings of B, Zn, Ga, Ge and In may be somewhat off. Searching 61 defects again, with three times the random moves, found a lower state at 7 of their 183 stable charges (4%).", "definitions": "Couplings are for H = S·A·I, with the state's whole spin S, and include the sign of the isotope's magnetic moment. The isotropic part a is the contact term. The axial part b is half of the dipolar principal value of largest size, so an axial tensor has a + 2b along its axis and a − b across it. At g = 2, 28.0 MHz splits a line by 1 mT. Vzz is the electric field gradient's principal value of largest size, and η is |Vxx − Vyy|/|Vzz|. In the methods other than HSE06, b and Vzz are from the principal values whose axes lie nearest to HSE06's. An atom's spin is the net spin, in electrons, of all the space that is nearer to it than to any other atom, so a vacancy's is shared among its neighbours. The parts by angular momentum are those within its PAW sphere, which misses much of a diffuse orbital and can take in some of a neighbour's. Places are in Å from the defect's middle. They and the axes are in the Cartesian frame of the primitive cell below. A small v is a vacancy.", "structure_in_HSE06": {"in_words": "One C lies on a 3-fold site of N, with 4 B at 1.50 to 1.87 Å. One B lies 0.50 Å from a 3-fold site of N, with 3 B at 1.59 to 1.76 Å and 1 C at 1.87 Å. Those two atoms are 1.87 Å apart.", "atoms_as_element_x_y_z_spin": ["C 0.48 0.79 0.13 0.08", "B -0.48 -0.79 -0.13 0.39", "B 0.90 -0.56 0.62 0.12", "B -0.73 1.74 0.17 0.02", "B -1.99 -0.28 0.01 0.06", "B 1.87 1.61 0.08 0.04", "B -0.46 -2.54 0.07 0.12"]}, "spin_on_all_atoms_by_element": {"HSE06": {"B": 0.79, "C": 0.08, "N": 0.14}, "DD-PBE0": {"B": 0.79, "C": 0.07, "N": 0.13}, "r²SCAN": {"B": 0.77, "C": 0.08, "N": 0.15}, "PBEsol": {"B": 0.76, "C": 0.08, "N": 0.17}}, "isotopes": {"¹¹B": {"I": "3/2", "γ/2π_MHz/T": 13.663, "Q_barn": 0.04059, "natural_abundance_percent": 80.1, "tests_on_radicals": {"with s-like spin": {"all_electron_a_in_HSE06_MHz": 375, "VASP's_error_percent": {"HSE06": 1, "r²SCAN": 2, "PBEsol": 4}}, "with pure p spin": {"all_electron_a_in_HSE06_MHz": -22.0, "VASP's_error_percent": {"HSE06": 99, "r²SCAN": -81, "PBEsol": 5}}, "VASP's_error_in_b_in_HSE06_percent": 2}}, "¹³C": {"I": "1/2", "γ/2π_MHz/T": 10.708, "natural_abundance_percent": 1.07, "tests_on_radicals": {"with s-like spin": {"all_electron_a_in_HSE06_MHz": 288, "VASP's_error_percent": {"HSE06": 1, "r²SCAN": 9, "PBEsol": 5}}, "with pure p spin": {"all_electron_a_in_HSE06_MHz": 83.2, "VASP's_error_percent": {"HSE06": 5, "r²SCAN": 40, "PBEsol": 19}}, "VASP's_error_in_b_in_HSE06_percent": 3}}, "¹⁴N": {"I": "1", "γ/2π_MHz/T": 3.078, "Q_barn": 0.02044, "natural_abundance_percent": 99.632, "tests_on_radicals": {"with s-like spin": {"all_electron_a_in_HSE06_MHz": 127, "VASP's_error_percent": {"HSE06": 2, "r²SCAN": 13, "PBEsol": 5}}, "with pure p spin": {"all_electron_a_in_HSE06_MHz": 26.2, "VASP's_error_percent": {"HSE06": 6, "r²SCAN": 67, "PBEsol": 22}}, "VASP's_error_in_b_in_HSE06_percent": 3}}}, "about_the_shells": "No symmetry was imposed on the runs. The approximate point group has those of the crystal's operations that keep the nearby atoms within 0.07 Å (0.2 Å in a flexible network, if its bonds match), and the main spins and their couplings within 15%, in HSE06 or on a mesh if one was run. Spins and tensors are averaged over it, since the supercell and its k-point often have less symmetry than the defect. Where they split like nuclei by more than that, the group found is too low. A shell is the nuclei of one element that lie about as far from the defect's middle and whose principal values match within about 5% of the largest, by symmetry or by chance. Its values are their mean, and its place, neighbours and axis are those of one of them. Only the defect's own atoms, those with the most spin and the most strongly coupled are given, and none that lies nearly as close to the defect's image in the next cell. The values are for one frozen structure, whose spin can be gathered on fewer atoms than ESR finds. A real centre that hops or tunnels between like distortions shows their average, and one on another of the host's sites may differ.", "approximate_point_group": "C1", "shells": [{"nucleus": "¹¹B", "count": 1, "role": "the defect's own and the one with the most spin in HSE06", "place_Å": "-0.48 -0.79 -0.13", "neighbours": "3 B at 1.59 to 1.76 Å and 1 C at 1.87 Å", "spin_on_each_atom": {"HSE06": 0.391, "DD-PBE0": 0.393, "r²SCAN": 0.391, "PBEsol": 0.353}, "spin_in_its_sphere_in_HSE06": {"s": 0.012, "p": 0.208}, "isotropic_a_MHz": {"HSE06": 15.4, "DD-PBE0": 15.5, "r²SCAN": 42.7, "PBEsol": 12.9}, "core's_part_of_a_in_HSE06_MHz": -35.6, "axial_b_MHz": {"HSE06": 27.1, "DD-PBE0": 27.2, "r²SCAN": 27.9, "PBEsol": 24.0}, "principal_values_in_HSE06_MHz": [69.6, -12.8, -10.6], "axis_of_b_in_HSE06": "-0.09 0.38 0.92", "quadrupole_coupling_eQVzz/h_MHz": {"HSE06": -3.77, "DD-PBE0": -3.77, "r²SCAN": -3.77, "PBEsol": -3.7}, "η_in_HSE06": 0.31}, {"nucleus": "¹³C", "count": 1, "role": "the defect's own", "place_Å": "0.48 0.79 0.13", "from_the_nearest_atom_with_the_most_spin_Å": 1.87, "neighbours": "4 B at 1.50 to 1.87 Å", "spin_on_each_atom": {"HSE06": 0.076, "DD-PBE0": 0.075, "r²SCAN": 0.079, "PBEsol": 0.08}, "spin_in_its_sphere_in_HSE06": {"s": 0.003, "p": 0.041}, "isotropic_a_MHz": {"HSE06": 12.4, "DD-PBE0": 12.6, "r²SCAN": 18.0, "PBEsol": 6.66}, "core's_part_of_a_in_HSE06_MHz": -8.82, "axial_b_MHz": {"HSE06": 9.28, "DD-PBE0": 9.27, "r²SCAN": 9.52, "PBEsol": 9.31}, "principal_values_in_HSE06_MHz": [31.0, 3.92, 2.36], "axis_of_b_in_HSE06": "-0.33 -0.45 0.83"}, {"nucleus": "¹¹B", "count": 1, "place_Å": "-0.46 -2.54 0.07", "from_the_nearest_atom_with_the_most_spin_Å": 1.76, "neighbours": "2 N at 1.44 to 1.48 Å and 1 B at 1.76 Å", "spin_on_each_atom": {"HSE06": 0.115, "DD-PBE0": 0.115, "r²SCAN": 0.107, "PBEsol": 0.114}, "spin_in_its_sphere_in_HSE06": {"s": 0.009, "p": 0.043}, "isotropic_a_MHz": {"HSE06": 37.0, "DD-PBE0": 37.1, "r²SCAN": 35.2, "PBEsol": 34.5}, "core's_part_of_a_in_HSE06_MHz": -6.41, "axial_b_MHz": {"HSE06": 9.3, "DD-PBE0": 9.33, "r²SCAN": 9.48, "PBEsol": 8.01}, "principal_values_in_HSE06_MHz": [55.6, 29.1, 26.4], "axis_of_b_in_HSE06": "-0.04 -0.62 0.78", "quadrupole_coupling_eQVzz/h_MHz": {"HSE06": 3.34, "DD-PBE0": 3.36, "r²SCAN": 3.32, "PBEsol": 3.04}, "η_in_HSE06": 0.3}, {"nucleus": "¹¹B", "count": 1, "place_Å": "0.90 -0.56 0.62", "from_the_nearest_atom_with_the_most_spin_Å": 1.59, "neighbours": "1 N at 1.38 Å, 1 C at 1.50 Å and 1 B at 1.59 Å", "spin_on_each_atom": {"HSE06": 0.118, "DD-PBE0": 0.119, "r²SCAN": 0.106, "PBEsol": 0.097}, "spin_in_its_sphere_in_HSE06": {"s": 0.006, "p": 0.066}, "isotropic_a_MHz": {"HSE06": 18.2, "DD-PBE0": 18.5, "r²SCAN": 19.5, "PBEsol": 12.7}, "core's_part_of_a_in_HSE06_MHz": -11.6, "axial_b_MHz": {"HSE06": 10.7, "DD-PBE0": 10.8, "r²SCAN": 10.5, "PBEsol": 8.0}, "principal_values_in_HSE06_MHz": [39.6, 10.3, 4.75], "axis_of_b_in_HSE06": "0.73 0.63 -0.26", "quadrupole_coupling_eQVzz/h_MHz": {"HSE06": -3.3, "DD-PBE0": -3.31, "r²SCAN": -3.31, "PBEsol": -3.04}, "η_in_HSE06": 0.7}, {"nucleus": "¹¹B", "count": 1, "place_Å": "1.87 1.61 0.08", "from_the_nearest_atom_with_the_most_spin_Å": 3.36, "neighbours": "2 N at 1.45 to 1.48 Å and 1 C at 1.61 Å", "spin_on_each_atom": {"HSE06": 0.04, "DD-PBE0": 0.039, "r²SCAN": 0.042, "PBEsol": 0.039}, "spin_in_its_sphere_in_HSE06": {"s": 0.007, "p": 0.019}, "isotropic_a_MHz": {"HSE06": 31.3, "DD-PBE0": 31.5, "r²SCAN": 33.6, "PBEsol": 27.0}, "core's_part_of_a_in_HSE06_MHz": -2.51, "axial_b_MHz": {"HSE06": 3.71, "DD-PBE0": 3.72, "r²SCAN": 3.95, "PBEsol": 3.43}, "principal_values_in_HSE06_MHz": [38.7, 27.9, 27.3], "axis_of_b_in_HSE06": "0.73 0.40 0.56", "quadrupole_coupling_eQVzz/h_MHz": {"HSE06": 3.53, "DD-PBE0": 3.55, "r²SCAN": 3.51, "PBEsol": 3.22}, "η_in_HSE06": 0.09}, {"nucleus": "¹¹B", "count": 1, "place_Å": "-1.99 -0.28 0.01", "from_the_nearest_atom_with_the_most_spin_Å": 1.6, "neighbours": "2 N at 1.42 Å and 1 B at 1.60 Å", "spin_on_each_atom": {"HSE06": 0.057, "DD-PBE0": 0.056, "r²SCAN": 0.056, "PBEsol": 0.061}, "spin_in_its_sphere_in_HSE06": {"s": 0.002, "p": 0.023}, "isotropic_a_MHz": {"HSE06": 4.9, "DD-PBE0": 4.92, "r²SCAN": 4.61, "PBEsol": 5.66}, "core's_part_of_a_in_HSE06_MHz": -3.64, "axial_b_MHz": {"HSE06": 5.87, "DD-PBE0": 5.88, "r²SCAN": 6.28, "PBEsol": 5.39}, "principal_values_in_HSE06_MHz": [16.6, -1.97, 0.01], "axis_of_b_in_HSE06": "0.72 -0.29 0.64", "quadrupole_coupling_eQVzz/h_MHz": {"HSE06": 4.34, "DD-PBE0": 4.36, "r²SCAN": 4.35, "PBEsol": 4.05}, "η_in_HSE06": 0.22}, {"nucleus": "¹¹B", "count": 1, "place_Å": "-0.73 1.74 0.17", "from_the_nearest_atom_with_the_most_spin_Å": 2.56, "neighbours": "2 N at 1.43 to 1.45 Å and 1 C at 1.54 Å", "spin_on_each_atom": {"HSE06": 0.024, "DD-PBE0": 0.024, "r²SCAN": 0.025, "PBEsol": 0.029}, "spin_in_its_sphere_in_HSE06": {"s": 0.003, "p": 0.012}, "isotropic_a_MHz": {"HSE06": 11.7, "DD-PBE0": 11.7, "r²SCAN": 12.1, "PBEsol": 12.7}, "core's_part_of_a_in_HSE06_MHz": -1.79, "axial_b_MHz": {"HSE06": 2.02, "DD-PBE0": 2.02, "r²SCAN": 2.15, "PBEsol": 2.18}, "principal_values_in_HSE06_MHz": [15.8, 10.2, 9.22], "axis_of_b_in_HSE06": "0.37 -0.59 0.72", "quadrupole_coupling_eQVzz/h_MHz": {"HSE06": 3.96, "DD-PBE0": 3.98, "r²SCAN": 3.97, "PBEsol": 3.68}, "η_in_HSE06": 0.05}, {"nucleus": "¹⁴N", "count": 1, "place_Å": "-1.78 -3.22 0.11", "from_the_nearest_atom_with_the_most_spin_Å": 2.76, "neighbours": "3 B at 1.47 to 1.48 Å", "spin_on_each_atom": {"HSE06": 0.018, "DD-PBE0": 0.018, "r²SCAN": 0.018, "PBEsol": 0.019}, "spin_in_its_sphere_in_HSE06": {"s": 0.001, "p": 0.011}, "isotropic_a_MHz": {"HSE06": 2.12, "DD-PBE0": 2.13, "r²SCAN": 2.46, "PBEsol": 1.33}, "core's_part_of_a_in_HSE06_MHz": -0.86, "axial_b_MHz": {"HSE06": 1.1, "DD-PBE0": 1.11, "r²SCAN": 1.17, "PBEsol": 1.08}, "principal_values_in_HSE06_MHz": [4.33, 1.07, 0.97], "axis_of_b_in_HSE06": "-0.28 -0.40 0.87", "quadrupole_coupling_eQVzz/h_MHz": {"HSE06": -0.48, "DD-PBE0": -0.49, "r²SCAN": -0.41, "PBEsol": -0.25}, "η_in_HSE06": 0.94}], "agreement_between_methods": {"about": "Each is against HSE06. The overlap is 1 − Σ|s − s′|/Σ(|s| + |s′|) over all atoms, and is 1 where their spins are the same. The counts and the mean are over the shells above that have a principal value of 5 MHz or more in HSE06, and the mean is of the changes' sizes, in the principal value whose axis lies nearest to that of HSE06's largest. DD-PBE0 has nearly HSE06's share of exact exchange in this host, so their agreement is little test.", "DD-PBE0": {"overlap_of_the_atoms'_spins": 1.0, "shells_with_the_same_sign_of_a": "7 of 7", "same_strongest_shell": true, "mean_change_in_the_largest_principal_value_percent": 0}, "r²SCAN": {"overlap_of_the_atoms'_spins": 0.98, "shells_with_the_same_sign_of_a": "7 of 7", "same_strongest_shell": true, "mean_change_in_the_largest_principal_value_percent": 12}, "PBEsol": {"overlap_of_the_atoms'_spins": 0.94, "shells_with_the_same_sign_of_a": "7 of 7", "same_strongest_shell": true, "mean_change_in_the_largest_principal_value_percent": 13}}, "host_crystal": {"space_group": "P6_3/mmc", "primitive_cell_Å": ["2.5040 0.0000 0.0000", "-1.2520 2.1685 0.0000", "0.0000 0.0000 6.6610"], "supercell_matrix": [[-2, 3, -1], [-2, 3, 1], [5, 3, -1]], "nearest_image_Å": 12.8}, "run_times": ["a rough start in PBEsol or PBEsol+U, an HSE06 relaxation, and the couplings in HSE06 and then in the three other methods, in VASP (168 atoms): 1,369 s on 16 vCPUs (Intel Xeon)."]}